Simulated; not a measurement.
{"formula": "Tl3ZnMn2F9", "space_group": "P-3m1", "property": "relaxed structure and formation energy", "method": {"name": "r²SCAN+U (U = 1.7 eV on Mn)", "program": "our DFT code", "known_error": "On oxides and halides with a U in our tests, it missed measured formation enthalpies by 0.03 eV per atom and volumes by 1% on average. Its competing phases and elements may have used any of our builds. Put on one zero, their energies agreed within 0.13 meV per atom in nine of ten, but about one magnetic run in fifty ended in another state."}, "notes": ["A learned potential took the relaxation's first steps, and DFT finished it. No distortion of lower symmetry was looked for, except any that an order of spins or orbitals brings, so the crystal may be unstable against one.", "The values with spin–orbit coupling rest on a further run, with no atom moved and the spins started along c. All the others leave it out. In our tests on six compounds, our DFT code and VASP differed by 0.01 eV per atom on average in the coupling's effect on the formation energy.", "The hull is built from a list of measured and predicted phases of these elements, in the same method. Most of those were relaxed by a learned potential and then loosely by DFT, which in a few left the potential's cell as it was.", "The energies of the metals with a U, and of O₂, F₂ and Cl₂, each have a shift that is fitted to measured formation enthalpies.", "In our tests on fluorides of Cr and Co, the method favoured the metal's higher valence by about 0.2 eV per metal atom, which bears on the energy above the hull.", "A label such as Tl1 counts that element's sites, in the structure's order.", "The formation energy is relative to hcp Tl, hcp Zn, Mn's fitted energy and F₂'s fitted energy.", "Our list of phases has no other structure of this formula, so none was compared.", "In our tests on five chlorides and bromides, the gap in r²SCAN with a U was up to 1.5 eV too narrow. We have tested no fluoride, whose gap may be several eV too narrow.", "With spin–orbit coupling a gap in r²SCAN+U is usually too narrow, so it needn't be nearer the real one than the gap without.", "r²SCAN+U can choose the wrong magnetic order, or give one to a crystal that really has none."], "caution": "Some of these results are doubtful; see the notes after them.", "values": {"formation_energy_eV_per_atom": -2.509, "energy_above_hull_meV_per_atom": 0, "band_gap_eV": 3.54, "gap_is_direct": true, "least_direct_gap_eV": 3.54, "density_g_per_cm3": 7.16, "volume_Å3_per_atom": 14.83, "magnetic_order": "antiferromagnetic", "kind_of_order_is_decided_in_this_method": true, "net_moment_μB_per_formula_unit": 0.0, "formation_energy_with_spin_orbit_eV_per_atom": -2.469, "band_gap_with_spin_orbit_eV": 3.35, "dimensions_of_bonding": 3, "is_polar": false, "nearest_neighbours_Å": {"Zn–F": 2.05, "Mn–F": 2.12, "Tl–F": 2.95}, "neighbours": {"Tl1": "12 F (6 at 2.97 and 6 at 2.98 Å) [TlF₁₂ cuboctahedron]", "Tl2": "12 F (3 at 2.95, 6 at 2.97 and 3 at 2.98 Å) [TlF₁₂ cuboctahedron]", "Zn": "6 F at 2.05 Å [ZnF₆ octahedron]", "Mn": "6 F (3 at 2.12 and 3 at 2.13 Å) [MnF₆ octahedron]", "F1": "2 Mn at 2.12 Å (180° apart) and 4 Tl (2 at 2.97 and 2 at 2.98 Å)", "F2": "1 Zn at 2.05 Å, 1 Mn at 2.13 Å (Zn–F–Mn 180°) and 4 Tl (1 at 2.95, 2 at 2.97 and 1 at 2.98 Å)"}, "shortest_distances_of_other_pairs_Å": {"Tl–Mn": 3.6, "Tl–Zn": 3.63}, "lowest_mixture_of_other_formulas": [{"formula": "TlMnF3", "space_group": "Pm-3m", "share_of_atoms": 0.667, "formation_energy_eV_per_atom": -2.581, "structure_is_from": "the Materials Project"}, {"formula": "TlZnF3", "space_group": "Pm-3m", "share_of_atoms": 0.333, "formation_energy_eV_per_atom": -2.36, "structure_is_from": "the Materials Project"}], "energy_above_that_mixture_meV_per_atom": -2}, "structure": {"cell": {"a": 5.94, "c": 7.28}, "sites": [["Tl", "1a", 0, 0, 0], ["Tl", "2d", "1/3", "2/3", 0.3354], ["Zn", "1b", 0, 0, 0.5], ["Mn", "2d", "1/3", "2/3", 0.8293], ["F", "3e", 0.5, 0, 0], ["F", "6i", 0.1631, 0.8369, 0.6617]], "relaxed_in": "r²SCAN+U (U = 1.7 eV on Mn)", "before_relaxation": {"source": "a calculated one from the Alexandria database", "space_group": "P-3m1", "cell": {"a": 6.042, "c": 7.406}, "sites": [["Tl", "1a", 0, 0, 0], ["Tl", "2d", "1/3", "2/3", 0.3352], ["Zn", "1b", 0, 0, 0.5], ["Mn", "2d", "1/3", "2/3", 0.8297], ["F", "3e", 0.5, 0, 0], ["F", "6i", 0.1636, 0.8364, 0.6623]]}}, "notes_on_the_results": {"notes": ["Through its 12 F, Tl1 shares faces with 6 Tl, 2 Zn and 6 Mn, and corners with 12 Tl. Through its 12 F, Tl2 shares faces with 6 Tl, 3 Zn and 5 Mn, and corners with 12 Tl. Through its 6 F, Zn shares faces with 8 Tl, and corners with 6 Mn. Through its 6 F, Mn shares faces with 8 Tl, and corners with 3 Zn and 3 Mn (Mn–F–Mn 180°).", "In rougher runs, whose k-points may differ, another magnetic order lies only 0.9 meV per Mn above the one that is given, and has a gap in r²SCAN+U that is about 0.4 eV narrower.", "Occupations of the d shells' natural orbitals, out of 1 for each spin, with U = 1.7 eV on Mn: Mn, majority 1.00 × 3, 0.99 × 2 and minority 0.07 × 2, 0.02 × 3.", "The band gap is direct, at L."]}, "run_times": {"relaxation_and_ground_state": ["The learned potential PET-OMat, first guess at the structure, which DFT may not use (15 atoms): 12 s on 4 vCPUs (Intel Xeon).", "Our DFT code, r²SCAN+U single point, 8 runs (spin-polarised): from 9 s (15 atoms, 36 k-points, light settings) to 57 s (30 atoms, 24 k-points, light settings) on 4 vCPUs (Intel Xeon), summing to 4.3 min.", "Our DFT code, r²SCAN+U single point, 2 runs (30 atoms, 24 k-points, spin-polarised, light settings): 10 s each on 16 vCPUs (Intel Xeon).", "Our DFT code, r²SCAN+U relaxation, 3 runs (15 atoms, spin-polarised): from 9 s (48 k-points, 7 steps) to 14 s (240 k-points, 6 steps) on 16 vCPUs, summing to 32 s.", "Our DFT code, r²SCAN+U single point with band energies, 2 runs (15 atoms, 240 k-points, spin-polarised): 14 s (bands at 6 k-points) and 24 s (bands at 39 k-points) on 16 vCPUs (Intel Xeon).", "Our DFT code, r²SCAN+U single point with band energies (15 atoms, 36 k-points, bands at 9 k-points, spin-polarised): 12 s on 4 vCPUs (Intel Xeon).", "Our DFT code, r²SCAN+U+SOC single point with band energies, 2 runs (15 atoms, 36 k-points): 15 s (with a search for the band edges over many further k-points) and 26 s (bands at 9 k-points) on 16 vCPUs (Intel Xeon).", "Together these used 54 vCPU-minutes."]}}